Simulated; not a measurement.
{"formula": "Nb6IrGa", "space_group": "Pm-3", "property": "relaxed structure and formation energy", "method": {"name": "r²SCAN", "program": "dft", "known_error": "On alloys and other crystals with few anions or none in our tests, it missed measured formation enthalpies by 0.05 eV per atom and volumes by 1.5% on average. Its competing phases and elements may have used one too. Put on one zero, their energies agreed within 0.13 meV per atom in nine of ten, but about one magnetic run in fifty ended in another state."}, "notes": ["A learned potential took the relaxation's first steps, and DFT finished it. No distortion of lower symmetry was looked for, except any that an order of spins or orbitals brings, so the crystal may be unstable against one.", "The values with spin–orbit coupling rest on a further run, with no atom moved. All the others leave it out.", "The hull is built from a list of measured and predicted phases of these elements, in the same method. Most of those were relaxed by a learned potential and then loosely by DFT, which in a few left the potential's cell as it was.", "In our tests the cohesive energies of 22 transition metals missed by 0.4 eV per atom on average, and a compound carries its elements' errors in proportion.", "The states at the Fermi level are averaged over about 0.1 eV.", "The formation energy is relative to bcc Nb, fcc Ir and α-Ga.", "Our list of phases has no other structure of this formula, so none was compared."], "values": {"formation_energy_eV_per_atom": -0.379, "energy_above_hull_meV_per_atom": 6, "cohesive_energy_eV_per_atom": 6.45, "band_gap_eV": 0.0, "states_at_fermi_level_per_eV_per_atom": 0.84, "unenhanced_sommerfeld_coefficient_mJ_per_K2_per_mol_of_atoms": 1.97, "density_g_per_cm3": 9.95, "volume_Å3_per_atom": 17.1, "magnetic_order": "none", "formation_energy_with_spin_orbit_eV_per_atom": -0.386, "band_gap_with_spin_orbit_eV": 0.0, "states_at_fermi_level_with_spin_orbit_per_eV_per_atom": 0.82, "dimensions_of_bonding": 3, "is_polar": false, "nearest_neighbours_Å": {"Nb–Nb": 2.53, "Nb–Ir": 2.87, "Nb–Ga": 2.89}, "neighbours": {"Nb": "10 Nb (1 at 2.53, 1 at 2.62 and 8 at 3.16 Å), 2 Ir at 2.87 Å and 2 Ga at 2.89 Å", "Ir": "12 Nb at 2.87 Å [icosahedron]", "Ga": "12 Nb at 2.89 Å [icosahedron]"}, "lowest_mixture_of_other_formulas": [{"formula": "Nb3Ir", "space_group": "Pm-3n", "share_of_atoms": 0.438, "formation_energy_eV_per_atom": -0.487, "structure_is_from": "the Materials Project"}, {"formula": "Nb3Ga2", "space_group": "P4/mbm", "share_of_atoms": 0.312, "formation_energy_eV_per_atom": -0.449, "structure_is_from": "the Materials Project"}, {"formula": "Nb15Ir", "space_group": "Pm-3m", "share_of_atoms": 0.25, "formation_energy_eV_per_atom": -0.126, "structure_is_from": "our own calculations"}], "energy_above_that_mixture_meV_per_atom": 6}, "structure": {"cell": {"a": 5.152}, "sites": [["Nb", "6f", 0.2455, 0, 0.5], ["Ir", "1a", 0, 0, 0], ["Ga", "1b", 0.5, 0.5, 0.5]], "relaxed_in": "r²SCAN", "before_relaxation": {"source": "a calculated one, made by putting other elements into a structure from the Materials Project or the Crystallography Open Database and relaxing it with the learned potential PET-OMat", "space_group": "Pm-3", "cell": {"a": 5.188}, "sites": [["Nb", "6f", 0.2465, 0, 0.5], ["Ir", "1a", 0, 0, 0], ["Ga", "1b", 0.5, 0.5, 0.5]]}}, "notes_on_the_results": {"notes": ["The relaxed crystal is itself among the listed phases, one from Alexandria.", "No lower state came from starting with parallel spins."]}, "run_times": {"relaxation_and_ground_state": ["The learned potential PET-MAD, first guess at the structure, which DFT may not use (8 atoms): 18 s on 4 vCPUs (AMD EPYC).", "r²SCAN single point, 5 runs (8 atoms): from 6 s (250 k-points, light settings) to 13 s (250 k-points, spin-polarised, light settings) on 4 vCPUs (AMD EPYC), summing to 50 s.", "r²SCAN relaxation (8 atoms, 250 k-points, 5 steps): 12 s on 4 vCPUs (AMD EPYC).", "r²SCAN single point with band energies (8 atoms, 432 k-points, bands at 100 k-points): 16 s on 4 vCPUs (AMD EPYC).", "r²SCAN single point with density of states (8 atoms, 128 k-points, 1,024-point k-mesh for the density of states): 10 s on 4 vCPUs (AMD EPYC).", "r²SCAN+SOC single point with density of states (8 atoms, 128 k-points, 1,024-point k-mesh for the density of states): 18 s on 16 vCPUs (AMD EPYC).", "Together these used 12 vCPU-minutes."]}}